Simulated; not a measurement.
{"formula": "ZnTe", "space_group": "F-43m", "property": "relaxed structure and ground state", "method": {"name": "vdW-DF3-opt2", "program": "VASP 6.6.1", "in_general": "The crystal is relaxed with density functional theory in VASP, a plane-wave PAW code, using vdW-DF3-opt2, a nonlocal van der Waals functional, with spin. DFT starts from a learned potential's guess (PET-MAD or PET-OMat) where that lies near the starting structure, and from the starting structure too where the guess goes far. A few collinear magnetic orders are tried wherever a moment survives, and the relaxation keeps the starting symmetry unless such an order lowers it. All this is at 0 K, for perfectly ordered crystals, without zero-point energy, spin–orbit coupling or a Hubbard U. VASP gives the energies, forces and stresses, and our own optimiser moves the atoms and the cell, with the stress corrected for the finite cutoff.", "caveats": ["Spin–orbit coupling, which is left out, may narrow this gap. In our tests on 257 tellurides, pooled over methods from PBE and r²SCAN to hybrids and G₀W₀, it took 0.2 eV off the gap in the median, and up to 0.6."]}, "values": {"volume_Å3_per_atom": 28.74, "density_g_per_cm3": 5.58, "formation_energy_eV_per_atom": -0.418, "band_gap_eV": 1.05, "least_direct_gap_eV": 1.05, "magnetic_order": "none"}, "structure": {"cell": {"a": 6.126}, "sites": [["Zn", "4a", 0, 0, 0], ["Te", "4c", 0.25, 0.25, 0.25]], "relaxed_in": "vdW-DF3-opt2", "starting_structure": "a measured one from the Crystallography Open Database", "before_relaxation": {"space_group": "F-43m", "cell": {"a": 6.079}, "sites": [["Zn", "4a", 0, 0, 0], ["Te", "4c", 0.25, 0.25, 0.25]]}}, "measured": ["Measured at an unlisted temperature: a = 6.089 Å (Juza et al., Zeitschrift für anorganische und allgemeine Chemie 285, 61, 1956; COD 1540181). The relaxed volume is 1.8% larger.", "The calculation began from the structure of COD 1523214 (Baudour et al., Journal of Physics and Chemistry of Solids, 1989, doi:10.1016/0022-3697(89)90493-9)."], "notes_on_the_results": {"notes": ["Relaxed ZnTe: space group F-43m, 2 atoms in the primitive cell, 28.74 Å³ per atom, 5.58 g/cm³", "Neighbours: Zn has 4 Te at 2.65 Å [ZnTe₄ tetrahedron]. Te has 4 Zn at 2.65 Å.", "Formation energy: −0.418 eV per atom, from hcp Zn (space group P6_3/mmc) and trigonal Te (space group P3_121).", "Magnetism: no moments survive from a start with parallel spins.", "Band gap (vdW-DF3-opt2): 1.05 eV, direct, at Γ. Spin–orbit coupling, which is left out, may narrow this gap. In our tests on 257 tellurides, pooled over methods from PBE and r²SCAN to hybrids and G₀W₀, it took 0.2 eV off the gap in the median, and up to 0.6."]}, "run_times": {"this_calculation": ["VASP, vdW-DF3-opt2 single point, 2 runs (2 atoms): 7 s (7×7×7 k-mesh) and 10 s (5×5×5 k-mesh, spin-polarised, light settings) on 16 vCPUs (AMD EPYC).", "The learned potential PET-OMat, finite-difference Hessian to precondition DFT's relaxation (2 atoms): 7 s on 4 vCPUs (AMD EPYC).", "VASP, vdW-DF3-opt2 relaxation (2 atoms, 5×5×5 k-mesh, 3 steps): 22 s on 16 vCPUs (AMD EPYC).", "VASP, vdW-DF3-opt2 single point with band energies (2 atoms, 6×6×6 k-mesh, bands at 53 k-points): 21 s on 16 vCPUs (AMD EPYC).", "Together these used 16 vCPU-minutes."]}}